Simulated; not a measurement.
{"formula": "MnCo4Ge6", "space_group": "I-42m", "property": "surface energy and work function", "of": {"face": "(1 0 1)", "termination": "half a plane of Ge, with Ge at 0.22 Å and Co at 0.52 Å beneath it as cut"}, "method": {"name": "r²SCAN on a slab", "program": "dft", "known_error": "In our r²SCAN tests on four faces of Fe and Ni, work functions were 0.25 to 1.0 eV too low, and Fe's mean surface energy matched measurement; other magnets' are untested."}, "notes": ["The slab was started in the crystal's magnetic order, and no other was tried at the face.", "The surface stress is rough: in our test on one face of a metal, it went from 0.8 to 1.9 N/m with the mesh and the thickness.", "The moments are sizes, for each element's outermost atoms, however deep those lie. Each is within a sphere whose radius is about 0.4 of its atom's shortest bond, so a change in that bond at the face changes the value by that alone.", "The cut leaves half of one plane on each side, and a face that ends in a whole plane can have very different values.", "The cut breaks 25.0 Co–Ge (2.32 to 2.46 Å), 6.3 Co–Co (2.59 Å) and 3.1 Mn–Ge (3.04 Å) bonds per nm², besides 6.3 Mn–Ge (3.40 Å) contacts, for the two new faces together.", "The slab is bare and stoichiometric. A learned potential (PET-OMat) chose its cut and starting positions, from which r²SCAN relaxed it. A reconstruction may have been missed, and no other thickness was tried.", "The remaining notes are on the crystal's structure and ground state.", "r²SCAN puts the magnetic metals Cr, Fe and Co too low in energy beside many of their compounds, so one that has been made can seem unstable, most of all where that element is among its competing phases.", "r²SCAN can give a metal moments that are too large, or that the real one lacks, and can choose the wrong order."], "caution": "Some of these results are doubtful; see the notes after them.", "values": {"surface_energy_J_per_m2": 1.59, "work_function_eV": 4.62, "tensile_surface_stress_averaged_over_directions_N_per_m": -0.3, "outer_atoms_move_out_from_slab_middle_A": {"Ge": -0.35}, "moment_within_spheres_of_topmost_atoms_μB": {"Mn": {"least": 3.42, "greatest": 3.87}}, "their_moment_within_spheres_in_the_crystal_μB": {"Mn": 4.27}}, "structure": {"cell": {"a": 6.077, "c": 8.584}, "sites": [["Mn", "2a", 0, 0, 0], ["Co", "8i", 0.1829, 0.1829, 0.4226], ["Ge", "4c", 0, 0.5, 0], ["Ge", "8i", 0.1628, 0.1628, 0.7082]], "relaxed_in": "r²SCAN", "starting_structure": "a calculated one from the Alexandria database", "slab": {"atoms": 66, "thickness_A": 14.9, "surface_cell": {"a": 6.08, "b": 10.52, "gamma": 90.0}}}, "ground_state": {"method": "r²SCAN", "program": "dft", "energy_above_hull_meV_per_atom": 66, "magnetic_order": "ferromagnetic", "kind_of_order_is_decided_in_this_method": false}, "notes_on_the_results": {"notes": ["Relaxing forms new Co–Ge bonds of 2.46 Å in place of severed ones.", "It moves Co atoms by up to 2.0 Å, so the values are of a face that has rearranged, and may no longer end as it was cut.", "Another cut of this face gives 1.57 J/m², as the mean of its two sides.", "Another cut of this face gives 1.43 J/m².", "The remaining notes are on the crystal's structure and ground state.", "The magnetic order is undecided, since the lowest states are too close to rank with confidence."]}, "run_times": {"this_property": ["The learned potential PET-OMat, first guess at the structure, which DFT may not use (11 atoms): 12 s on 4 vCPUs (Intel Xeon).", "The learned potential PET-OMat, screening and relaxations of candidate slabs, 4 runs (at most 96 atoms): from 70 s (1 face) to 5.7 min (12 faces) on 16 vCPUs, summing to 9.7 min.", "r²SCAN relaxation in a fixed cell, 5 runs (spin-polarised, cell with vacuum): from 4.4 min (33 atoms, 36 k-points, 11 steps) to 21 min (66 atoms, 24 k-points, 7 steps) on 16 vCPUs (Intel Xeon), summing to 55 min.", "r²SCAN single point, 8 runs (spin-polarised): from 85 s (11 atoms, 1,134 k-points) to 12 min (66 atoms, 54 k-points, cell with vacuum) on 16 vCPUs (Intel Xeon), summing to 44 min.", "r²SCAN single point (11 atoms, 1,296 k-points, spin-polarised): 3.6 min on 4 vCPUs (AMD EPYC 9R45).", "Together these used 29 vCPU-hours.", "These runs were for 5 cuts of its faces together."]}}